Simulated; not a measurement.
{"formula": "Gd3In5", "space_group": "Cmcm", "property": "altermagnetism and spin splitting", "method": {"name": "r²SCAN", "program": "dft", "known_error": "Its classing of a given order agreed with a second analysis for all 137 antiferromagnets in our tests, so it is as sure as the calculated order and structure."}, "notes": ["The remaining notes are on the crystal's structure and ground state.", "r²SCAN can choose the wrong magnetic order in a metal."], "structure": {"cell": {"a": 9.986, "b": 8.128, "c": 10.386}, "sites": [["Gd", "4c", 0, 0.1258, 0.25], ["Gd", "8e", 0.2952, 0, 0], ["In", "4c", 0, 0.5089, 0.25], ["In", "8f", 0, 0.192, 0.5479], ["In", "8g", 0.2135, 0.7894, 0.25]], "relaxed_in": "r²SCAN", "starting_structure": "a calculated one from the Open Quantum Materials Database"}, "values": {"is_altermagnet": false, "largest_spin_moment_within_a_sphere_μB": 7.28, "best_other_order_less_best_altermagnet_meV_per_magnetic_atom": -13}, "ground_state": {"method": "r²SCAN", "program": "dft", "energy_above_hull_meV_per_atom": 0, "magnetic_order": "antiferromagnetic"}, "notes_on_the_results": {"notes": ["In the calculated order, spins are parallel out to 4.09 Å, and opposed in all of the Gd2–Gd2 pairs at 4.16 Å and in all of the Gd1–Gd2 pairs at 4.49 Å. An element's sites are numbered as they come in the structure. The real crystal's pattern can be another.", "It isn't an altermagnet, since a translation takes one spin's atoms to the other's, which makes the two spins' bands the same at every k-point. Of the orders that were searched, the best altermagnet lies 13 meV per Gd higher. That compares the best order of each sort on the structure and k-points of the search's rougher runs, and so leaves out what each gains by relaxing."]}}